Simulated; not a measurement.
{"formula": "Ba3MgMo2O9", "space_group": "C2", "property": "refractive index and optical absorption", "method": {"name": "r²SCAN+U by independent particles, moved to HSE06's gap, without excitons, local fields, phonons or spin–orbit coupling", "program": "dft", "known_error": "We have no test on magnets, and in our tests on 54 other crystals with direct gaps over 1.2 eV, it missed the refractive index measured below the gap by 3% on average."}, "notes": ["Those differ slightly, which adds to the error of any difference between the runs, and can by itself fail a check.", "In a magnet one shift for all transitions is crude, and those within an ion's own shell, which colour many such crystals, are missing.", "The onsets share the error of HSE06's gap. In our one test on a magnet of a 4d or 5d metal HSE06's gap was about 2 eV wider than the measured one, and in 44 magnetic insulators of 3d metals it missed by 0.7 eV on average.", "The remaining notes are on the crystal's structure and ground state.", "The gap in r²SCAN+U may be too narrow, but a U on Mo or W can also open a gap in a crystal that is really a metal.", "r²SCAN+U can choose the wrong magnetic order, or give one to a crystal that really has none.", "A U can give moments to a compound with one d electron that really has none, as it does the metal SrVO₃, and VO₂, whose ions really pair.", "With a U, an order of the d orbitals can distort a crystal far more than it really does."], "caution": "Some of these results are doubtful; see the notes after them.", "structure": {"cell": {"a": 10.031, "b": 5.716, "c": 7.052, "beta": 90.93}, "sites": [["Ba", "2a", 0, 0, 0], ["Ba", "4c", 0.1665, 0.4946, 0.3361], ["Mg", "2b", 0, 0.9993, 0.5], ["Mo", "4c", 0.1658, 0.4945, 0.8248], ["O", "2a", 0, 0.4987, 0], ["O", "4c", 0.0862, 0.2519, 0.6735], ["O", "4c", 0.0877, 0.736, 0.681], ["O", "4c", 0.1726, 0.9913, 0.3285], ["O", "4c", 0.247, 0.2735, 0.0012]], "relaxed_in": "r²SCAN+U (U = 2.7 eV on Mo)", "starting_structure": "a calculated one from the Alexandria database"}, "values": {"refractive_index_at_long_wavelengths": 2.36, "electronic_permittivity": 5.59, "refractive_index_at_589_nm": 1.99, "refractive_index_at_589_nm_by_polarisation": {"at 19° from c": 1.17, "along b": 2.2, "at 18° from a": 2.52}, "birefringence_at_long_wavelengths": 0.05, "birefringence_at_589_nm": 1.349, "abbe_number": null, "onset_of_direct_absorption_at_1_per_μm_eV": 1.83, "onset_above_band_gap_eV": 0.62, "onset_of_direct_absorption_at_10_per_μm_eV": 1.92, "direct_absorption_at_589_nm_per_μm": 28, "efficiency_of_an_ideal_solar_cell_0.5_μm_thick_by_direct_absorption_percent": 13.8}, "ground_state": {"method": "r²SCAN+U", "program": "dft", "energy_above_hull_meV_per_atom": 12, "magnetic_order": "antiferromagnetic"}, "notes_on_the_results": {"notes": ["Every transition is moved up by 0.37 eV, which makes the least direct gap 1.24 eV, as in HSE06. The band gap in HSE06 is 1.21 eV, and without phonons nothing is absorbed between the two.", "The transition across r²SCAN+U's least direct gap is forbidden or nearly so: its Kane energy 2|p|²/m is under 0.01 eV. The first transition at that point whose mean Kane energy is 1 eV or more lies 2.79 eV higher.", "Direct absorption that is under 1 per μm, but can still matter in a thick piece, begins at the least direct gap of 1.24 eV.", "The polarisations' onsets lie close together: their spread, from where one reaches 1 per μm to where all do, is 0.07 eV.", "Up to 8 eV, the mean ε₂, smoothed, has peaks of 5.5 at 2.0 eV, 1.8 at 2.6 eV and 4.9 at 5.0 eV.", "Light of 589 nm lies above the direct gap, so the index there is the real part of a complex one, which we haven't tested and which can change fast with the wavelength. The mean index doesn't rise from 656 nm to 486, where it is 3.38 and 2.53, so it has no Abbe number.", "Sunlight (AM1.5G) offers 39.6 mA/cm² above the band gap of 1.21 eV, of which a film 500 nm thick on a mirror, with no reflection at its front, absorbs 16.8. With only the radiative loss of a perfect absorber with that gap, a film's efficiency would be 13.8%.", "HSE06 can hold up moments and open a false gap in a compound of a 4d or 5d metal that is really a metal, as many ruthenates and molybdates are.", "The remaining notes are on the crystal's structure and ground state.", "The crystal's relaxation began in space group P-3m1 with 15 atoms in the primitive cell, and didn't keep that symmetry."]}, "run_times": {"this_property": ["HSE06 single point with band energies (30 atoms, 18 k-points, bands at 9 k-points, spin-polarised): 3.2 min on 16 vCPUs (AMD EPYC).", "PBEsol+U single point, 2 runs (30 atoms, 8 k-points, spin-polarised): 15 to 16 s each on 4 vCPUs (AMD EPYC).", "PBEsol+U search for the lowest filling of the orbitals (30 atoms, 8 k-points, spin-polarised, light settings): 1.7 min on 4 vCPUs (AMD EPYC).", "HSE06 single point with band energies (30 atoms, 18 k-points, bands at 9 k-points, spin-polarised): 11 min on 16 vCPUs (AMD EPYC).", "r²SCAN+U single point with independent-particle optics, 2 runs (30 atoms, 120 k-points, spin-polarised): 2.9 min (1 k-point for the optics, 89 empty bands) and 83 min (138 empty bands) on 16 vCPUs (AMD EPYC).", "Together these used 27 vCPU-hours."]}}